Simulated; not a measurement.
{"formula": "Ca3Mg4Si4", "space_group": "Immm", "property": "orbital make-up of the electronic states", "method": {"name": "r²SCAN, with Löwdin's projections of the states", "program": "our DFT code", "known_error": "In our tests on 61 crystals, our DFT code and VASP agreed within 0.05 eV on a centre and 1 point on a share nine times in ten, but another choice of orbitals often changes a share by 10 to 60% of itself, and typically moves a centre by 0.1 eV, or by 0.3 for an early metal's d and 0.7 for a metal's p."}, "notes": ["Our DFT code projects the states on free atoms' orbitals, made orthogonal by Löwdin's method, and our own script averages over energy, so counts and shares are approximate.", "A shell's centre is the mean energy of the middle 80% of its filled states, over all its element's atoms, and its marks are the means around their 10% and 90% points. Its count includes its share of the bonds, so a formally empty shell has one too.", "Energies are from the Fermi level, and states are counted down to −17 eV. A shell may have gaps between its marks, so its centre is a mean and needn't be a level. Weight in a distant band can pull a mark far out, and the centre too.", "Densities of states are of both spins, and are converged to about 5%, except beside narrow peaks and in dips. Those at the Fermi level are averaged over about 0.1 eV, so beside a steep edge they take in its tail.", "The rest of the states lies in shells that aren't named, such as most elements' outer s, or in no orbital, as between the atoms. Most metals' empty p shells aren't projected on, so their neighbours' counts and shares take in part of that weight.", "The empty d shell of Ca is projected on for the shares, and not for the counts.", "The d shell of Ca is wide enough to take in part of the neighbours' states, so its weight at the Fermi level can be too high."], "structure": {"cell": {"a": 4.481, "b": 7.244, "c": 14.842}, "sites": [["Ca", "2a", 0, 0, 0], ["Ca", "4j", 0.5, 0, 0.3851], ["Mg", "8l", 0, 0.2976, 0.3285], ["Si", "4h", 0, 0.1711, 0.5], ["Si", "4i", 0, 0, 0.216]], "relaxed_in": "r²SCAN", "starting_structure": "a calculated one from the Alexandria database"}, "values": {"filled_shells": {"Si 3p": {"electrons_per_atom": 4.3, "centre_eV": -2.49, "lower_mark_eV": -4.6, "upper_mark_eV": -1.0}}, "states_at_the_fermi_level_per_eV_per_atom": 0.11, "mean_states_per_eV_per_atom_in_ranges_from_the_fermi_level": {"−1.5 to 0 eV": 0.28, "−0.3 to 0 eV": 0.085, "0 to 0.3 eV": 0.11, "0 to 1.5 eV": 0.39}, "shares_at_the_fermi_level_percent": {"Si 3p": 36, "Ca 3d": 36, "the rest": 28}, "states_at_the_fermi_level_per_eV_per_atom_of_its_element": {"Ca 3d": 0.15, "Si 3p": 0.11}}, "ground_state": {"method": "r²SCAN", "program": "our DFT code", "energy_above_hull_meV_per_atom": 16, "magnetic_order": "none"}, "notes_on_the_results": {"notes": ["Within 1.5 eV of the Fermi level the density of states, per eV and atom and averaged over about 0.1 eV, is highest (0.68) at +1.35 eV. Within 1.5 eV of the Fermi level it is lowest (0.081) at −0.15 eV."]}, "run_times": {"this_property": ["Our DFT code, r²SCAN single point with density of states, 2 runs (11 atoms, 8×8×8 k-mesh, 15×15×15 k-mesh for the density of states): 36 to 37 s each on 16 vCPUs (AMD EPYC).", "Of these, the runs added for the analysis of the shells (methods run: r²SCAN) used 9.6 vCPU-minutes.", "Of these, the runs added for the analysis of the Fermi level (methods run: r²SCAN) used 9.9 vCPU-minutes.", "A calculation may also rest on runs that weren't added for it."]}}